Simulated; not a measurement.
{"formula": "GeSi", "space_group": "F-43m", "property": "a dopant's or impurity's charge states, levels and formation energy", "of": {"defect": "Pb on Si's site"}, "series": ["Guests on Si's site in GeSi (F-43m)", "Pb on Si's site in different crystals"], "results": {"r²SCAN": {"method": {"name": "r²SCAN supercell at one k-point, searched from several starting structures in PBEsol, corrected for its size, and set against HSE06's band edges, with the energies of the states that are stable or nearly so from a larger supercell of 128 atoms at four k-points", "program": "VASP 6.6.1 for the supercells and the alignment of the band edges, and our DFT code for the host's permittivities, gap in HSE06 and competing phases, with our own scripts for the search, the relaxations and the size correction", "known_error": "As it's run here, against 16 measured levels of s and p elements on a site (12 in Si or Ge), this method was 0.09 eV off on average, or 7% of the gap (34% at worst), where guessing mid-gap is 31% off. That passed our mark. It gave no value for 2 more. The tests of the method as it's run here weren't blind: the calculation, and our rules for which values count, were refined after results on those cases had been seen, though nothing was fitted to them. Formation energies were checked only for 8 interstitial 3d metals in Si, and were 0.43 eV (16%) from measured ones on average, and mostly too low.", "formation_energies": "They are VASP's, all raised by 0.02 eV, which is our DFT code's difference from it on single points at a charge of 0, each with its own elements. That is because VASP's PAW files here are lighter."}, "values": {"host_band_gap_in_HSE06_eV": 1.09, "stable_charges": [0], "transition_levels": [], "formation_energy_with_fermi_level_at_valence_band_top_eV": {"0": 1.06}, "formation_energy_with_fermi_level_in_mid_gap_eV": 1.06, "growth_for_these_energies": {"favours_the_defect": "most", "chemical_potentials_from_elements_at_0_K_eV": {"Pb": 0.0, "Si": 0.0}, "in_equilibrium_with": ["the phases into which the crystal would decompose, in its place", "elemental Pb", "elemental Si"]}}, "bader_charges": {"method": "Bader's partition of r²SCAN's density in our DFT code, on VASP's structures and spins, in units of e. They are usually much smaller than formal charges.", "by_the_cell's_charge": {"0": {"guest": 0.09, "atom_that_it_replaces": 0.34, "nearest_neighbours": [{"element": "Ge", "count": 4, "mean_charge": -0.38, "in_the_perfect_crystal": -0.34}]}}}, "second_code": {"method": "Our DFT code repeated the stable states in r²SCAN as single points on VASP's structures and spins, with its own PAW files and its own energies of the elements. It then searched each for a lower electronic state, with the spin free and the atoms held. The structures, the band edges, any change in a larger supercell and any hydrogen-like estimate are taken from the first calculation, so those aren't checked.", "formation_energy_from_the_elements_in_mid_gap": {"VASP_eV": 1.03, "dft_eV": 1.06, "difference_as_percent": 2.0}, "search_by_charge": {"0": "It found no state more than 0.05 eV lower."}}}, "HSE06": {"method": {"name": "HSE06 supercell at one k-point, with the atoms relaxed from where r²SCAN left them after a search in PBEsol, and corrected for its size, with r²SCAN's changes of energy in a larger supercell of 128 atoms at four k-points", "program": "Our DFT code, after the semilocal runs in VASP 6.6.1, with our own scripts for the search, the relaxations and the size correction", "known_error": "As it's run here, against 18 measured levels of s and p elements on a site (13 in Si or Ge), this method was 0.08 eV off on average, or 9% of the gap (36% at worst), and mostly too high, where guessing mid-gap is 32% off. That passed our mark. The tests of the method as it's run here weren't blind: the calculation, and our rules for which values count, were refined after results on those cases had been seen, though nothing was fitted to them."}, "values": {"host_band_gap_eV": 1.09, "stable_charges": [0], "transition_levels": []}}, "DD-RSH-CAM": {"method": {"name": "DD-RSH-CAM supercell at one k-point, with the atoms relaxed from where r²SCAN left them after a search in PBEsol, and corrected for its size, with r²SCAN's changes of energy in a larger supercell of 128 atoms at four k-points", "program": "Our DFT code, after the semilocal runs in VASP 6.6.1, with our own scripts for the search, the relaxations and the size correction", "known_error": "As it's run here, against 16 measured levels of s and p elements on a site (13 in Si or Ge), this method was 0.10 eV off on average, or 10% of the gap (42% at worst), and mostly too high, where guessing mid-gap is 31% off. That passed our mark. It gave no value for 2 more. The tests of the method as it's run here weren't blind: the calculation, and our rules for which values count, were refined after results on those cases had been seen, though nothing was fitted to them."}, "values": {"host_band_gap_eV": 1.01, "stable_charges": [0], "transition_levels": []}}}, "agreement": "The functionals r²SCAN, HSE06 and DD-RSH-CAM agree that this defect stays neutral, with no donor or acceptor level. These results aren't independent: the hybrids start from r²SCAN's structures and spins, or from each other's, and try no other charge, and r²SCAN takes HSE06's band edges.", "formation_energy_from_the_elements_in_mid_gap": {"about": "The guest comes from its element at 0 K, and any atom that it replaces returns to its own, so no compound limits their chemical potentials. The Fermi level is in the middle of HSE06's gap, and each method has its own lowest charge there. The elements have r²SCAN's structures and magnetic orders in each method, but for weak moments and moves worth under 0.05 eV, and any change that r²SCAN found in a larger supercell is added in each. Unless it's noted otherwise, the r²SCAN and rev-vdW-DF2 values are VASP's, shifted by our DFT code's difference from it on single points in r²SCAN. The HSE06 value comes from the same code and supercells as its levels, with no dispersion forces. The rev-vdW-DF2 value comes from single points in VASP on r²SCAN's structures and spins, at each charge within 0.5 eV of the lowest in r²SCAN. HSE06's and rev-vdW-DF2's formation energies haven't been checked against measurements.", "r²SCAN": {"program": "VASP, shifted towards our DFT code", "charge": 0, "energy_eV": 1.06}, "HSE06": {"program": "our DFT code", "charge": 0, "energy_eV": 1.1, "by_charge_with_fermi_level_at_valence_band_top_eV": {"0": 1.1}}, "rev-vdW-DF2": {"program": "VASP, shifted towards our DFT code", "charge": 0, "energy_eV": 1.3}, "agreement": {"on_the_sign": "they agree", "spread_eV": 0.24, "spread_as_percent_of_the_mean_size": 21}}, "explaining_quantities": {"about": "These are for the first supercell, and the charges that came out stable, except those whose energy is only an estimate. Each functional relaxes from the last one's structure, and stops once it's predicted to gain under 8 meV more (16 in r²SCAN, after its first step), so distances may be a few hundredths of an Å off its own minimum, or still the last one's. One k-point can split bonds that should be equal, by as much as 6% for a soft centre in a narrow gap, and so a splitting of that size doesn't show a real distortion. A guest's move off its site may be false too. Orbitals are Kohn–Sham ones at the supercell's one k-point, which misses the band edges, and count from that functional's own valence-band top with no correction for the cell's charge, so they aren't transition levels. The nearest atoms needn't all be bonded.", "host_band_edges_on_r²SCAN's_structure_with_the_mean_potentials_aligned": {"r²SCAN": {"valence_band_top_eV": 0.0, "conduction_band_bottom_eV": 0.78}, "HSE06": {"valence_band_top_eV": -0.21, "conduction_band_bottom_eV": 0.89}}, "host_static_permittivity_in_r²SCAN_principal_values": [13.0, 13.0, 13.0], "r²SCAN": {"moments_and_shares": "within VASP's atomic spheres", "nearest_atoms_of_the_replaced_atom_Å": {"Ge": [2.4, 2.4, 2.41, 2.4]}, "by_charge": {"0": {"no_atom_moved_in_this_functional": true, "nearest_atoms_Å": {"Ge": [2.6, 2.6, 2.61, 2.61]}, "guest_off_its_site_Å": 0.07, "largest_move_of_a_host_atom_Å": 0.25, "the_cell's_moment_μB": 0, "highest_filled_orbital": {"eV": -0.09, "percent_on_the_guest": 6}, "lowest_empty_orbital": {"eV": 1.19, "percent_on_the_guest": 2}}}}, "HSE06": {"moments_and_shares": "Hirshfeld's and Voronoi's, in our DFT code", "nearest_atoms_of_the_replaced_atom_Å": {"Ge": [2.4, 2.4, 2.41, 2.4]}, "by_charge": {"0": {"nearest_atoms_Å": {"Ge": [2.59, 2.59, 2.6, 2.6]}, "guest_off_its_site_Å": 0.05, "largest_move_of_a_host_atom_Å": 0.23, "the_cell's_moment_μB": 0, "highest_filled_orbital": {"eV": -0.17, "percent_on_the_guest": 5}, "lowest_empty_orbital": {"eV": 1.54, "percent_on_the_guest": 1}}}}, "DD-RSH-CAM": {"moments_and_shares": "Hirshfeld's and Voronoi's, in our DFT code", "nearest_atoms_of_the_replaced_atom_Å": {"Ge": [2.4, 2.4, 2.41, 2.4]}, "by_charge": {"0": {"no_atom_moved_in_this_functional": true, "nearest_atoms_Å": {"Ge": [2.6, 2.6, 2.61, 2.61]}, "guest_off_its_site_Å": 0.07, "largest_move_of_a_host_atom_Å": 0.25, "the_cell's_moment_μB": 0, "highest_filled_orbital": {"eV": -0.13, "percent_on_the_guest": 5}, "lowest_empty_orbital": {"eV": 1.43, "percent_on_the_guest": 1}}}}}, "structure": {"host": {"relaxed_in": "r²SCAN", "relaxed_by": "our DFT code", "cell": {"a": 5.547}, "sites": [["Ge", "4a", 0, 0, 0], ["Si", "4c", 0.25, 0.25, 0.25]], "starting_structure": "a calculated one from the Materials Project"}, "defect_in_r²SCAN": {"supercell_vectors_Å": [[-8.32, 0.0, 8.32], [0.0, 8.32, 8.32], [-8.32, 8.32, 0.0]], "the_16_nearest_atoms_from_the_guest_by_charge_Å": {"0": [["Ge", 1.47, 1.55, -1.49], ["Ge", -1.49, 1.55, 1.47], ["Ge", 1.52, -1.46, 1.53], ["Ge", -1.54, -1.45, -1.53], ["Si", 2.79, -2.74, 0.0], ["Si", -0.01, -2.74, 2.8], ["Si", -0.01, -2.73, -2.81], ["Si", -2.81, -2.74, -0.01], ["Si", 2.78, 0.08, -2.8], ["Si", 2.79, 0.08, 2.8], ["Si", -2.8, 0.08, 2.79], ["Si", -2.81, 0.08, -2.8], ["Si", 2.78, 2.86, 0.0], ["Si", -0.01, 2.86, 2.78], ["Si", -0.02, 2.86, -2.79], ["Si", -2.8, 2.85, -0.01]]}}}, "notes": {"on all the methods": ["Charges from +2 to −2 were calculated, in a supercell of 54 atoms whose images lie 11.8 Å apart. There, at one mean-value k-point, away from Γ, VASP relaxed 19 defect structures with PBEsol, and then, with r²SCAN, the best at each charge that the defect held. A relaxation stops, often at its first step in the second functional, once it is predicted to gain under 4 meV more in the first or 8 meV in the second (16 after its first step), and that gain is counted. One that runs out of steps may have up to 50 meV left. The size correction (after Kumagai and Oba) uses a static permittivity of 13.0. Of the structures in PBEsol, 4 began from random distortions, at a charge of 0. Where PBEsol left other forms near the best there, the lowest few were relaxed in r²SCAN too. That stage found no clearly lower state that is counted.", "Spin–orbit coupling is left out, and could move a level in the 6p shell of Pb by half an eV or more, though hardly one in its 6s shell.", "An electron that might trap itself beside it wasn't sought.", "Only the nearest neighbours are listed, so longer bonds may be left out.", "Every value leaves out spin–orbit coupling, which in r²SCAN narrows the host's gap by 0.06 eV (7%).", "The host was relaxed with its symmetry kept. On a coarser k-mesh that both codes took, VASP's gap with the supercell's PAW files differs from our DFT code's in HSE06 by +0.009 eV (+0.9%), and in DD-RSH-CAM by +0.058 eV (+5.8%). The conduction-band bottom is set by our DFT code's gap, so depths below it from VASP's cells would change by as much against VASP's own.", "DD-RSH-CAM's share of exact exchange comes from the electronic permittivity in r²SCAN, and wasn't made self-consistent. Fitted to the screening in the random-phase approximation on r²SCAN's bands, its inverse range is 1.22 Å⁻¹.", "The search can still miss a lower structure. In 91 settled defects of a random sample, twelve further random starting structures at each charge that they held lowered the least energy at some Fermi level by over 0.1 eV in 11, in r²SCAN's first supercell. The median of those falls was 0.4 eV (17% of the gap), and the largest 1.9 eV. Counting unstable charges too, 27 of 424 states fell by over 0.1 eV. This record's values include no such further random structures.", "To scale any error here, 0.1 eV is 9.1% of this crystal's gap in HSE06. The tests and other runs of ours that the methods' notes cite mostly used earlier builds of the programs."], "on r²SCAN": ["Aligned by the mean electrostatic potential, HSE06's valence-band top lies 0.21 eV below r²SCAN's, and its conduction-band bottom 0.11 eV above r²SCAN's, whose gap is 0.78 eV with the supercell's settings. Unless it is said below, a deep level stays put while those edges move, so its depth changes by that edge's shift.", "With r²SCAN, VASP also relaxed the states that are stable or nearly so in a larger supercell, of 128 atoms whose images lie 15.7 Å apart, and corrected them likewise. That changed their energies by −0.08 eV at 0. In that cell they and the perfect crystal were last relaxed with four k-points in place of one, which by itself changed their energies by up to 0.01 eV. The results include those changes, while the structures are the first cell's. Any other charge takes the change of the nearest one that was repeated. Counting from the valence-band top, the first cell alone gave no level in the gap.", "The defect is neutral at every Fermi level, with no level in the gap.", "At a charge of 0, it has 4 Ge at 2.61 Å, where Si had 4 Ge at 2.40 Å.", "These energies put the crystal 14 meV per atom above its competing phases of other formulas, which is within the functional's error, so it is taken as level with them, which narrows the chemical potentials' range or fixes them.", "The chemical potentials rest on energies at 0 K in r²SCAN, by our DFT code, of the elements, the host and any competing phases, each relaxed within its symmetry and searched for lower magnetic states in small cells. Those phases were picked from lists of known and predicted crystals by earlier calculations and learned potentials' estimates, so one may have been missed. Unmeasured cells that seem to be only the host with a little of the guest weren't counted."], "on HSE06": ["Our DFT code then relaxed the perfect cell and one of the defect's structures in HSE06, on the same lattice. The perfect cell's atoms hardly moved. The valence-band top is the perfect cell's highest level, moved by HSE06's step from its k-point to the true top, and the gap of 1.1 eV is HSE06's by our DFT code.", "At each structure's end our DFT code searched for a lower electronic state, with the net spin free. The atoms were held in that search, so it can miss a state that is lower only once they have moved. For the states that count it found none more than 0.03 eV lower.", "With r²SCAN, VASP also relaxed the states that are stable or nearly so in a larger supercell, of 128 atoms whose images lie 15.7 Å apart, and corrected them likewise. That changed their energies by −0.08 eV at 0. In that cell they and the perfect crystal were last relaxed with four k-points in place of one, which by itself changed their energies by up to 0.01 eV. HSE06 wasn't run in that cell, and its energies at those charges are given the same changes. Any other charge takes the change of the nearest one that was repeated.", "The defect is neutral at every Fermi level, with no level found in the gap. No positive state was found to be stable in the gap. No negative state was found to be stable in the gap.", "Counting from the valence-band top, the study from r²SCAN's energies, in the same gap, has no level in the gap.", "At a charge of 0, it has 4 Ge at 2.59 Å, where Si had 4 Ge at 2.40 Å.", "The defect's own relaxation in HSE06 gained 0.00 eV at 0."], "on DD-RSH-CAM": ["Our DFT code then relaxed the perfect cell and one of the defect's structures in DD-RSH-CAM, on the same lattice. The perfect cell's atoms hardly moved. The valence-band top is the perfect cell's highest level, moved by DD-RSH-CAM's step from its k-point to the true top, and the gap of 1.0 eV is DD-RSH-CAM's by our DFT code. DD-RSH-CAM's share of exact exchange falls from 100% at short range to 8% at long range, which is the inverse of the crystal's electronic permittivity, and is half way between at 0.4 Å.", "At each structure's end our DFT code searched for a lower electronic state, with the net spin free. The atoms were held in that search, so it can miss a state that is lower only once they have moved. For the states that count it found none more than 0.03 eV lower.", "With r²SCAN, VASP also relaxed the states that are stable or nearly so in a larger supercell, of 128 atoms whose images lie 15.7 Å apart, and corrected them likewise. That changed their energies by −0.08 eV at 0. In that cell they and the perfect crystal were last relaxed with four k-points in place of one, which by itself changed their energies by up to 0.01 eV. DD-RSH-CAM wasn't run in that cell, and its energies at those charges are given the same changes. Any other charge takes the change of the nearest one that was repeated.", "The defect is neutral at every Fermi level, with no level found in the gap. No positive state was found to be stable in the gap. No negative state was found to be stable in the gap.", "Counting from the valence-band top, the study from r²SCAN's energies, in HSE06's gap of 1.1 eV, has no level in the gap.", "At a charge of 0, it has 4 Ge at 2.61 Å, where Si had 4 Ge at 2.40 Å.", "The defect's own relaxation in DD-RSH-CAM gained 0.00 eV at 0."]}, "run_times": ["HSE06 single point, with a search for lower states, in our DFT code (54 atoms): 113 s on 8 vCPUs (AMD EPYC).", "HSE06 relaxation, with a search for lower states, in our DFT code, 2 runs (54 atoms): 66 to 130 s each on 8 vCPUs (AMD EPYC).", "HSE06 band edges of the host in our DFT code (2 atoms): 5 s on 16 vCPUs (AMD EPYC).", "DD-RSH-CAM single point, with a search for lower states, in our DFT code (54 atoms): 104 s on 8 vCPUs (AMD EPYC).", "DD-RSH-CAM relaxation, with a search for lower states, in our DFT code, 2 runs (54 atoms): 64 to 195 s each on 8 vCPUs (AMD EPYC, Intel Xeon).", "DD-RSH-CAM band edges of the host in our DFT code (2 atoms): 7 s on 16 vCPUs (AMD EPYC).", "HSE06 single point of a reference in our DFT code, 2 runs (1 to 2 atoms): 7 to 15 s each on 8 vCPUs (AMD EPYC).", "r²SCAN single point, with a search for lower states, in our DFT code, 2 runs (54 atoms): 35 to 53 s each on 8 vCPUs (AMD EPYC, Intel Xeon).", "r²SCAN single point of a reference in our DFT code, 2 runs (1 to 2 atoms): 2 to 6 s each on 8 vCPUs (AMD EPYC)."]}